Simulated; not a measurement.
{"formula": "La5GaSe8", "space_group": "I-4", "property": "Seebeck coefficient against doping and temperature", "of": {"carriers": "holes"}, "method": {"name": "Boltzmann equation at a constant relaxation time, on HSE06's bands with spin–orbit coupling, as our own script fitted them to its levels and r²SCAN's", "program": "The DFT code and BoltzTraP2 26.3.1", "known_error": "In our only tests with gaps over 1 eV in r²SCAN, on three oxides and TiCoSb, whose gaps reach 2.2 eV, it fell short of all 14 measured coefficients, typically by a third."}, "notes": ["BoltzTraP2 interpolated the bands from 127 k-points that symmetry leaves distinct, and misses further points near the edges by about 1 meV.", "Each mass is that of one parabolic band with as many holes and the same conductivity or Seebeck coefficient.", "While one sign of carrier conducts, the coefficient depends on how the relaxation time changes with energy, and not on its length. The second set of values has scattering in proportion to the density of states, which in doped crystals missed measurements by more, nearly always falling short, and sometimes had the wrong sign.", "The highest power factor is sought among the dopings of 10¹⁷ to 10²¹ per cm³ that give the coefficient the carriers' own sign, and leave the Fermi level within 0.5 eV of the gap.", "Doping only moves the Fermi level in the static crystal's bands, which is crude at 10²¹ per cm³. Phonon drag and polarons are left out, and whether the crystal can be so doped or so heated isn't calculated.", "The remaining notes are on the crystal's structure and ground state.", "The gap in r²SCAN+rVV10 is typically 20 to 30% too narrow, by our tests."], "caution": "Some of these results are doubtful; see the notes after them.", "structure": {"cell": {"a": 9.078, "c": 9.039}, "sites": [["La", "2a", 0, 0, 0], ["La", "8g", 0.1309, 0.2482, 0.6206], ["Ga", "2c", 0, 0.5, 0.25], ["Se", "8g", 0.0747, 0.1718, 0.2983], ["Se", "8g", 0.0754, 0.321, 0.9409]], "relaxed_in": "r²SCAN+rVV10", "starting_structure": "a calculated one from the Alexandria database"}, "values": {"net_doping_per_cm3": [1e+18, 1e+19, 1e+20, 1e+21], "seebeck_coefficient_microvolt_per_K": {"300 K": [536, 340, 163, 33], "600 K": [626, 428, 234, 65], "900 K": [668, 470, 273, 87]}, "seebeck_coefficient_with_scattering_by_density_of_states_microvolt_per_K": {"300 K": [464, 270, 107, 11], "600 K": [569, 372, 185, 33], "900 K": [621, 423, 230, 56]}, "seebeck_coefficient_by_axis_microvolt_per_K": {"a": {"300 K": [540, 344, 166, 33], "600 K": [629, 431, 237, 65], "900 K": [670, 472, 275, 87]}, "c": {"300 K": [485, 288, 106, 25], "600 K": [568, 370, 178, 50], "900 K": [620, 422, 228, 70]}}, "conductivity_over_relaxation_time_1e18_per_ohm_m_s": {"300 K": [0.038, 0.38, 3.6, 25], "600 K": [0.033, 0.33, 3.1, 23], "900 K": [0.028, 0.28, 2.7, 21]}, "conductivity_over_relaxation_time_by_axis_1e18_per_ohm_m_s": {"a": {"300 K": [0.052, 0.52, 5.0, 37], "600 K": [0.046, 0.46, 4.5, 34], "900 K": [0.04, 0.4, 3.9, 30]}, "c": {"300 K": [0.0097, 0.094, 0.68, 1.8], "600 K": [0.0053, 0.052, 0.44, 1.8], "900 K": [0.0035, 0.035, 0.31, 1.7]}}, "undoped_seebeck_coefficient_microvolt_per_K": {"900 K": 74}, "undoped_seebeck_coefficient_with_scattering_by_density_of_states_microvolt_per_K": {"900 K": -382}, "undoped_seebeck_coefficient_by_axis_microvolt_per_K": {"a": {"900 K": 253}, "c": {"900 K": -825}}, "undoped_conductivity_over_relaxation_time_1e18_per_ohm_m_s": {"900 K": 0.00019}, "undoped_conductivity_over_relaxation_time_by_axis_1e18_per_ohm_m_s": {"a": {"900 K": 0.00024}, "c": {"900 K": 9.6e-05}}, "undoped_carriers_of_each_sign_per_cm3": {"900 K": 3600000000000000.0}, "fermi_level_below_the_valence_band_top_eV": {"300 K": [-0.09, -0.03, 0.04, 0.22], "600 K": [-0.25, -0.13, 0.0, 0.21], "900 K": [-0.43, -0.25, -0.06, 0.19]}, "conductivity_mass_in_electron_masses": {"300 K": [0.74, 0.74, 0.79, 1.1], "600 K": [0.86, 0.87, 0.9, 1.2], "900 K": [1.0, 1.0, 1.0, 1.3]}, "seebeck_mass_in_electron_masses": {"300 K": [1.4, 1.4, 1.5, 1.1], "600 K": [1.4, 1.4, 1.4, 1.1], "900 K": [1.3, 1.3, 1.3, 1.0]}, "highest_power_factor_over_relaxation_time_1e10_W_per_m_K2_s": {"300 K": 9.7, "600 K": 20, "900 K": 25}, "doping_at_that_power_factor_per_cm3": {"300 K": 1e+20, "600 K": 2e+20, "900 K": 3e+20}, "seebeck_coefficient_at_that_power_factor_microvolt_per_K": {"300 K": 140, "600 K": 167, "900 K": 181}, "gap_of_these_bands_eV": 1.66}, "ground_state": {"method": "r²SCAN+rVV10", "program": "dft", "energy_above_hull_meV_per_atom": 37, "magnetic_order": "none"}, "notes_on_the_results": {"notes": ["The bands are r²SCAN's, corrected by a fit to HSE06's own levels at 35 k-points. Near the edges the fit misses a point that is left out of it by about 5 meV, on average.", "The bands have a gap of 1.66 eV, against a gap of 1.36 eV in r²SCAN with spin–orbit coupling. HSE06 places f bands only roughly, so these results would be unreliable if the narrow f bands of La lay near a band edge, which this calculation doesn't tell.", "Within 0.3 eV of their top, the valence bands have maxima at the zone-boundary point k = (0.5, 0.5, 0) (2 valleys). Here k is in the reciprocal axes of the conventional cell. Valleys with a barrier of under 15 meV between them count as one.", "The undoped values hang on the gap, and the coefficient above all on the assumption that electrons and holes have the same relaxation time. At 900 K the two sets disagree even in its sign, so the bands alone don't settle it. At 900 K they hold only for a perfect crystal, since a real one's defects can outnumber so few carriers. At 900 K the coefficient can be tens of μV/K off, since the sums count no state over 18 kT from the Fermi level. At 300 and 600 K the gap is too wide for the sums to give them.", "The values without an axis are for grains of all orientations side by side. It can conduct under 5% as well along c as it does at best, so the coefficient there is of little use."]}, "run_times": {"this_property": ["r²SCAN single point, 2 runs (14 atoms): 14 s (3×3×3 k-mesh) and 26 s (96 k-points) on 4 vCPUs (AMD EPYC).", "r²SCAN single point with band energies (14 atoms, 3×3×3 k-mesh, bands at 44 k-points): 15 s on 16 vCPUs (AMD EPYC).", "r²SCAN single point with band energies (14 atoms, 3×3×3 k-mesh, bands at 8 k-points): 16 s on 4 vCPUs (AMD EPYC).", "r²SCAN+SOC single point with band energies, 6 runs (14 atoms, 3×3×3 k-mesh): from 12 s (bands at 4 k-points) to 2.8 min (bands at 51 k-points) on 16 vCPUs, summing to 8.6 min.", "Gaussian-process model of a hybrid's correction to the bands, 3 runs: 2 s each on 4 vCPUs (AMD EPYC), summing to 6 s.", "HSE06+SOC single point with band energies, 5 runs (14 atoms, 16 k-points, bands at 6 k-points, light settings): 3.3 to 5.2 min each on 32 vCPUs (Intel Xeon), summing to 21 min.", "BoltzTraP2, band interpolation and Boltzmann transport (14 atoms, 20 bands, 127 irreducible k-points): 6 s on 4 vCPUs (AMD EPYC).", "BoltzTraP2, band interpolation and search for valleys (14 atoms, 20 bands, 127 irreducible k-points): 3 s on 4 vCPUs (AMD EPYC).", "Together these used 13 vCPU-hours."]}}